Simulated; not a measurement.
{"material": "amorphous Sb₄₆Se₅₄", "family": "infrared chalcogenide glasses", "design": {"base": "Se", "second": "Sb", "second_percent": 46, "third": null, "third_percent": 0, "fourth": null, "fourth_percent": 0}, "nominal_atomic_percent": {"Sb": 46.0, "Se": 54.0}, "method": "A learned potential (a NEP) cooled 6 melts of about 100 atoms (starting temperature 1200 K) at 0.7 to 2.1 K/ps, under 0.3 GPa, and another, PET-MAD, annealed them. r²SCAN+rVV10 then relaxed each glass's atoms and volume at 0 K. The melts were cooled under a load, which was chosen to bring six trial glasses near their measured densities. So fast a quench leaves more disorder than a real glass has, and the composition may really crystallise or unmix. The cells were relaxed in r²SCAN+rVV10 at one k-point, without spin, first by VASP and then more tightly by our DFT code, which moved a cell's atoms by up to 1.10 Å. The density, the neighbours, the spectrum and HSE06's levels are our DFT code's, of the cells as it left them. The moduli, the formation energy and any dielectric constant are VASP's, of the cells as VASP had left them. A cell counts as relaxed if no force is over 0.15 eV/Å. A learned potential proposes how the ions follow a strain or a field, and directions in which it slides are pinned. That can leave one cell's modulus a fifth too high. The moduli are Voigt's averages, an upper bound. Neighbours are counted within 0.4 Å of the sum of their covalent radii but not across four-membered rings, and their means are over the atoms. The mean bond length averages each kind of bond's median. The formation energy is from the elements' crystals and molecules, whose runs had their own cutoff and k-meshes, with no correction. The electrons' responses are plain r²SCAN's. The spectrum is our DFT code's, of independent electrons on a 2×2×2 mesh, with the empty bands raised by HSE06's shift. Tauc's line is fitted where α is 100,000 to 400,000 per cm. The index is at 1550 nm, from that spectrum alone. The index leaves out the defects' absorption, below the Tauc gap or under 0.25 eV in r²SCAN. From that cut up to the foot of the range of Tauc's fit, or to 0.2 eV above the cut if that is higher, ε₂ is capped by a curve of Tauc's form, (1 − cut/E)², which is scaled to meet the spectrum there, so that ε₂ falls to zero with no step. That shape is a choice. The index's standard error holds the cut and the cap still. A nearly gapless cell's index can be a fifth from the others'. In plain r²SCAN the mean gap of the cells is 0.87 eV at Γ, but 0.73 eV on the spectrum's mesh, so a gap at Γ can overstate a cell's band gap.", "check_against_measurements": {"summary": "Against measurements on chalcogenide films and glasses, this method's mean error, and its root-mean-square error in a change, were: density 3% low and 4% (32 cases, and 1 with no value); Young's modulus 14% low and 20% (32 cases); index 7% high and 11% (18 cases); dielectric constant κ 4% high and 24% (8 cases, and 2 with no value); Tauc gap 22% low and 29% (27 cases). Over amorphous materials of all sorts, they were 1% high and 2% for 50 bond lengths, and 1% high and 13% for 53 coordination numbers. Between like materials the Tauc gap did no better than predicting no change. There were too few cases to judge dielectric constant κ. No formation energy or thermal conductivity was compared. The check didn't have the cap on the spectrum, or our DFT code's relaxation, spectra and levels, so the errors with those are untested.", "properties": {"density": {"bar": "met", "least_change_taken_as_resolved": "10%"}, "Young's modulus": {"bar": "missed, with an error in a change of 20%, against a bar of 13% and 44% for predicting no change", "least_change_taken_as_resolved": "22%"}, "refractive index": {"bar": "missed, with an error in a change of 11%, against a bar of 3.5% and 22% for predicting no change", "least_change_taken_as_resolved": "13%"}, "mean bond length": {"bar": "missed, with an error in a change of 2.7% among films, against a bar of 2% and 22% for predicting no change", "least_change_taken_as_resolved": "4%"}, "mean coordination number": {"bar": "missed, with an error in a change of 13% (15% among films), against a bar of 10% and 69% for predicting no change", "least_change_taken_as_resolved": "17%"}}, "failed": {"Tauc gap, between like materials": "an error in a change of 29%, against a bar of 9% and 24% for predicting no change"}}, "density_g_per_cm3": {"mean": 5.311, "standard_error": 0.025, "cells": 6}, "youngs_modulus_gpa": null, "refractive_index": {"mean": 3.531, "standard_error": 0.044, "cells": 6}, "static_dielectric_constant": {"mean": 28.364, "standard_error": 2.062, "cells": 3}, "tauc_gap_ev": {"mean": 1.065, "standard_error": 0.044, "cells": 6}, "mean_coordination": {"mean": 2.58, "standard_error": 0.016, "cells": 6}, "mean_bond_length_angstrom": {"mean": 2.67, "standard_error": 0.003, "cells": 6}, "formation_energy_ev_per_atom": {"mean": -0.153, "standard_error": 0.003, "cells": 6}, "reuss_lower_bound_on_youngs_modulus_gpa": null, "neighbours": {"Sb": {"Sb": {"number": 0.659, "median_distance_angstrom": 2.913}, "Se": {"number": 2.475, "median_distance_angstrom": 2.638}}, "Se": {"Sb": {"number": 2.108, "median_distance_angstrom": 2.638}}}, "spectrum": {"note": "Near and below the gap it includes the defect states that so fast a quench leaves. There one cell's transition can dominate, and so coarse a mesh can exaggerate it.", "photon_energy_ev": [0.1, 0.6, 1.1, 1.6, 2.1, 2.6, 3.1, 3.6, 4.1], "epsilon_2": [0.0, 0.0, 0.865, 4.234, 8.61, 12.377, 14.505, 15.009, 13.868]}, "each_cells_hse06_gap_between_levels_at_gamma_ev": [1.261, 0.777, 1.282, 1.127, 1.294, 1.237], "hse06_shift_of_the_spectrum_ev": 0.326, "each_cells_refractive_index": [3.446, 3.648, 3.452, 3.681, 3.49, 3.463], "notes_on_the_results": {"why_null": "Values of youngs_modulus_gpa and reuss_lower_bound_on_youngs_modulus_gpa that aren't known to be sound are left out.", "remarks": ["1 of the 6 melts showed Bragg peaks at first, and ended amorphous only when cooled again, faster.", "Cell 4 gave no response to a field. As VASP had left it, its ε∞ was very uneven or far too large, as a level in the gap can make it, and is left out.", "HSE06's highest filled and lowest empty levels at Γ may be a defect's.", "HSE06's shift is how much further apart it puts the six levels on each side of the gap, on average, than r²SCAN does.", "Tauc's line is fitted to the cells' mean r²SCAN spectrum of independent electrons, raised by HSE06's shift, where α is 100,000 to 400,000 cm⁻¹.", "The cells that have a spectrum have a mean density of 5.311 g/cm³.", "The index depends on the place and the shape of its cut. With a linear ramp from 0.2 eV below the cut to 0.2 eV above it, in place of the cap, it would be 3.571."]}, "run_times": ["melt and quench on a learned NEP in LAMMPS, and an anneal on PET-MAD-S 1.6, 6 runs (100 atoms): 689 to 873 s each on 4 vCPUs (Intel Xeon).", "r²SCAN+rVV10 relaxation in our DFT code, 6 runs (100 atoms): 82 to 533 s each on 8 vCPUs (AMD EPYC, Intel Xeon).", "r²SCAN optical spectrum and HSE06 levels in our DFT code, 6 runs (100 atoms): 172 to 287 s each on 16 vCPUs (Intel Xeon)."]}